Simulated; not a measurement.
{"formula": "Y4Al2O9", "space_group": "P2_1/c", "property": "surface energy and band edges", "of": {"face": "(2 0 -1)", "termination": "half a plane of AlO2, with half a plane of Y4O5 at 0.24 Å, half a plane of AlO2 at 0.49 Å and AlO2 at 1.84 Å beneath it as cut"}, "method": {"name": "r²SCAN on a slab, with HSE06 for the band edges that are marked so", "program": "dft", "known_error": "In our tests on ten faces, ionisation energies were on average 0.4 eV off in HSE06 and 0.8 in r²SCAN, and up to 1.1 and 1.7 too low (MgO), and seven faces' affinities 0.3 and 0.4 eV off on average, and up to 0.9 and 1.2; the surface energy is untested."}, "notes": ["The band edges are the crystal's own, and leave out the face's states in the gap.", "The cut isn't flat, but goes round some atoms.", "The cut breaks 14.5 Y–O (2.21 to 2.59 Å) and 1.8 Al–O (1.75 to 1.76 Å) bonds per nm², for the two new faces together.", "The slab is bare and stoichiometric. A learned potential (PET-OMat) chose its cut and starting positions, from which r²SCAN relaxed it, with its middle held. A reconstruction may have been missed.", "The remaining notes are on the crystal's structure and ground state.", "The gap in r²SCAN is typically 20 to 30% too narrow, by our tests."], "structure": {"cell": {"a": 7.373, "b": 10.47, "c": 11.136, "beta": 108.53}, "sites": [["Y", "4e", 0.0232, 0.0956, 0.3064], ["Y", "4e", 0.1624, 0.621, 0.5845], ["Y", "4e", 0.3394, 0.1272, 0.9382], ["Y", "4e", 0.476, 0.6098, 0.2146], ["Al", "4e", 0.217, 0.1798, 0.6277], ["Al", "4e", 0.3459, 0.6777, 0.886], ["O", "4e", 0.0738, 0.2349, 0.4807], ["O", "4e", 0.0777, 0.506, 0.3932], ["O", "4e", 0.2115, 0.0171, 0.653], ["O", "4e", 0.2107, 0.7366, 0.2526], ["O", "4e", 0.2309, 0.2387, 0.2687], ["O", "4e", 0.304, 0.5185, 0.8389], ["O", "4e", 0.3628, 0.731, 0.0378], ["O", "4e", 0.4334, 0.2391, 0.6163], ["O", "4e", 0.436, 0.5074, 0.608]], "relaxed_in": "r²SCAN", "starting_structure": "a measured one from the Crystallography Open Database", "slab": {"atoms": 300, "thickness_A": 18.4, "surface_cell": {"a": 10.47, "b": 21.12, "gamma": 90.0}}}, "values": {"surface_energy_J_per_m2": 1.35, "ionisation_energy_eV": 6.23, "electron_affinity_eV": 1.19, "ionisation_energy_hse06_eV": 6.94, "electron_affinity_hse06_eV": 0.91, "gap_at_face_eV": 3.45, "filled_surface_states_above_valence_top_eV": 0.86, "empty_surface_states_below_conduction_bottom_eV": 0.73, "tensile_surface_stress_averaged_over_directions_N_per_m": 0.9, "outer_atoms_move_out_from_slab_middle_A": {"Al": -0.31, "O": {"least": -0.16, "greatest": -0.01}}}, "ground_state": {"method": "r²SCAN", "program": "dft", "energy_above_hull_meV_per_atom": 20, "magnetic_order": "none"}, "run_times": {"this_property": ["The learned potential PET-OMat, first guess at the structure, which DFT may not use (60 atoms): 13 s on 4 vCPUs (AMD EPYC).", "The learned potential PET-OMat, screening and relaxations of candidate slabs, 4 runs: from 4.5 min (at most 128 atoms, 1 face) to 17 min (at most 200 atoms, 6 faces) on 16 vCPUs (AMD EPYC), summing to 41 min.", "r²SCAN relaxation in a fixed cell, 7 runs (cell with vacuum): from 25 s (60 atoms, 6 k-points, 7 steps) to 2.6 min (300 atoms, 2 k-points, 6 steps) on 16 vCPUs, summing to 12 min.", "r²SCAN relaxation in a fixed cell (60 atoms, 6 k-points, cell with vacuum, 5 steps): 4 s on one H100 GPU.", "r²SCAN single point, 10 runs (cell with vacuum): from 12 s (60 atoms, 6 k-points) to 2.7 min (180 atoms, 6 k-points) on 16 vCPUs, summing to 11 min.", "r²SCAN single point (120 atoms, 6 k-points, cell with vacuum): 4 s on one H100 GPU.", "r²SCAN single point, 2 runs (60 atoms): 34 s (18 k-points) and 89 s (6 k-points, cell with vacuum) on 4 vCPUs.", "r²SCAN single point, 2 runs (60 atoms): 58 s (24 k-points) and 59 s (14 k-points) on 4 vCPUs (Intel Xeon 6975P-C).", "r²SCAN single point with band energies, 5 runs: from 7 s (60 atoms, 12 k-points, bands at 1 k-point) to 5.8 min (300 atoms, 2 k-points, bands at 9 k-points, cell with vacuum) on 16 vCPUs, summing to 21 min.", "r²SCAN single point with band energies (60 atoms, 6 k-points, bands at 1 k-point): 31 s on 4 vCPUs (Intel Xeon).", "HSE06 single point with band energies (60 atoms, 6 k-points, bands at 1 k-point): 2.1 min on 32 vCPUs (Intel Xeon).", "HSE06 single point, 4 runs (cell with vacuum): from 87 s (60 atoms, 4 k-points) to 4.7 min (180 atoms, 2 k-points) on 16 vCPUs, summing to 10 min.", "Together these used 27 vCPU-hours and 8 s of an H100.", "These runs were for 4 cuts of its faces together."]}}